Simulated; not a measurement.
{"formula": "BaSrMgAs2", "space_group": "Cmc2_1", "property": "second-order optical susceptibility", "method": {"name": "r²SCAN perturbation theory to third order, for the electrons at low frequency with the ions held, on the structure from r²SCAN+rVV10", "program": "The DFT code, with our own scripts for the figures over directions", "known_error": "In our tests on CdTe, ZnGeP₂, GaAs and ZnO, whose gaps in r²SCAN are under 1.5 eV, the largest entries were 1.2, 1.2, 1.35 and 3.2 times those measured with infrared light (ZnO's by Zu et al., arXiv:2304.14532), and a smaller entry was far rougher."}, "notes": ["The response has local fields but no excitons, and keeps r²SCAN's own gap, which is about 1.4 eV on its k-mesh, though a mesh can miss the band edges.", "d is half of χ⁽²⁾, in Voigt's notation with x, y and z along a, b and c. Symmetry, and Kleinman's at low frequency, gives the entries that aren't listed, and all change sign in the inverted crystal.", "A powder's d is Kurtz and Perry's root mean square over orientations, which ignores phase matching. The largest d is a size, without its sign.", "The remaining notes are on the crystal's structure and ground state.", "The gap in r²SCAN+rVV10 is typically 20 to 30% too narrow, by our tests."], "caution": "The crystal's structure or ground state is in some doubt; see the notes after the results.", "values": {"powder_d_pm_per_V": 10.7, "largest_d_with_pump_and_harmonic_polarised_alike_pm_per_V": 15.8, "light_polarised_for_that_d": "at θ = 53° from z and φ = 0° from x", "d_pm_per_V": {"d31": -13.0, "d32": -6.89, "d33": -3.76}, "refractive_indices_for_light_polarised": {"along a": 2.833, "along b": 2.755, "along c": 2.82}, "miller_ratio_pm_per_V": 0.033}, "structure": {"cell": {"a": 4.466, "b": 16.452, "c": 8.246}, "sites": [["Ba", "4a", 0, 0.0503, 0], ["Sr", "4a", 0, 0.2022, 0.3407], ["Mg", "4a", 0, 0.4037, 0.1393], ["As", "4a", 0, 0.1781, 0.7082], ["As", "4a", 0, 0.4428, 0.8085]], "relaxed_in": "r²SCAN+rVV10", "starting_structure": "a calculated one from the Open Quantum Materials Database"}, "ground_state": {"method": "r²SCAN+rVV10", "program": "dft", "energy_above_hull_meV_per_atom": 50, "magnetic_order": "none"}, "notes_on_the_results": {"notes": ["Miller's ratio is the powder's d over the cube of the mean linear susceptibility. The run bounds its own numerical error at 0.03 pm/V in an entry of d.", "The remaining notes are on the crystal's structure and ground state.", "The crystal lies 50 meV per atom above another structure of this formula, one built by analogy with a form of BaCaMgAs₂, in space group Cmc2_1 too but with its atoms arranged differently."]}, "run_times": {"this_property": ["r²SCAN DFPT Raman tensors and χ⁽²⁾ with their ground state (10 atoms, 75 k-points, 726-point k-mesh for the density and further k-points of its own for the field's response): 9.5 min on 16 vCPUs (Intel Xeon)."]}}